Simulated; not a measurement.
{"formula": "Sr3Co(CN)3", "space_group": "P6_3/m", "property": "point defect", "of": {"defect": "Si on N's site"}, "method": {"name": "DD-RSH-CAM supercell at one k-point, with the atoms held where r²SCAN left them after a search in PBEsol, and corrected for its size", "program": "VASP 6.6.1, with our DFT code for the band gap and the permittivities, and pydefect 0.10.1 for the correction", "known_error": "Four deep acceptors' levels were 0.4 to 1.2 eV deeper than measured."}, "notes": ["Charges from +1 to −1 were calculated, in a supercell of 60 atoms whose images lie 10.2 Å apart. There, at one mean-value k-point, away from Γ, VASP relaxed eight defect structures with PBEsol, and then, with r²SCAN, the best at each charge that the defect held. A relaxation stops, often at its first step in the second functional, once it is predicted to gain under 4 meV more in the first or 8 meV in the second, and that gain is counted. One that runs out of steps may have up to 50 meV left. The size correction (after Kumagai and Oba) uses a static permittivity of 10.2 to 12.8 by axis.", "VASP then ran DD-RSH-CAM on three of the defect's structures and on the perfect cell, with the atoms held. Those are the states that were stable in r²SCAN or might become so, and the hybrid hasn't tested any other charge. The valence-band top is the perfect cell's highest level, moved by r²SCAN's step from its k-point to the true top, and the gap of 2.0 eV is DD-RSH-CAM's by our DFT code. DD-RSH-CAM's share of exact exchange falls from 100% at short range to 18% at long range, which is the inverse of the crystal's electronic permittivity, and is half way between at 0.4 Å. Where a band edge is made of d levels whose shell isn't full, DD-RSH-CAM's gap can be far too wide: by 1 to 3 eV in the monoxides from MnO to NiO (Liu et al., 2020, J. Phys.: Condens. Matter 32, 015502). In our tests it is 0.7 eV too wide in TiO₂, whose shell is empty, and in LiCoO₂, whose cobalt has no moment, it is 6.5 eV where HSE06 gives 4.2.", "The remaining notes are on the crystal's structure and ground state.", "The gap in r²SCAN is typically 20 to 30% too narrow, by our tests."], "caution": "Some of these results are doubtful; see the notes after them.", "structure": {"cell": {"a": 8.68, "c": 5.389}, "sites": [["Sr", "6h", 0.372, 0.0655, 0.25], ["Co", "2c", "1/3", "2/3", 0.25], ["C", "6h", 0.1492, 0.6957, 0.25], ["N", "6h", 0.0236, 0.7248, 0.25]], "relaxed_in": "r²SCAN", "starting_structure": "a calculated one from the Materials Project"}, "values": {"host_band_gap_eV": 2.04, "stable_charges": null, "transition_levels": null}, "ground_state": {"method": "r²SCAN", "program": "our DFT code", "energy_above_hull_meV_per_atom": 0, "magnetic_order": "none"}, "notes_on_the_results": {"notes": ["The defect seems to be neutral at every Fermi level, with no level found in the gap. No positive state was found to be stable in the gap (but no starting structure put a second hole into the first one's distortion). No negative state was found to be stable in the gap.", "Counting from the valence-band top, the study from r²SCAN's energies, in HSE06's gap of 1.7 eV, has (0/−1) at 0.81 eV. That puts (0/−1) 0.88 eV below HSE06's conduction-band bottom. That study's energy at a charge of 0 isn't plain r²SCAN's, whose self-interaction tends to spread a carrier. The trapped hole's energy is taken from its orbital, as calculated in the same structure without that carrier.", "At a charge of 0, with one unpaired electron and 70% of the atoms' spin on six Co, it has 1 C at 1.74 Å, where N had 1 C at 1.24 Å, and lies 1.0 Å off the site.", "At a charge of 0, DD-RSH-CAM leaves a force of 2.0 eV/Å, net of any in the perfect cell, on an atom, so that state might gain up to some tenths of an eV by relaxing. With self-interaction taken out, the study in r²SCAN traps a hole 0.81 eV from the valence-band top, at a charge of 0. Methods can differ by half an eV or more on such a carrier, even on one structure.", "At a charge of 0 the host's own atoms have taken moments in the hybrid, which the runs without spin lack. That can make it far too stable, so these levels and energies can't be trusted.", "In our runs such a defect very seldom keeps an odd electron at every Fermi level, so another stable charge and its level may well have been missed. Only the nearest neighbours are listed, so longer bonds may be left out."]}, "run_times": {"this_property": ["Our DFT code, r²SCAN DFPT permittivity and Born charges with their ground state (20 atoms, 45 k-points, further k-points of its own for the field's response): 19 s on 16 vCPUs (AMD EPYC).", "Our DFT code, RPA@r²SCAN dielectric matrix at one q-point with its ground state (20 atoms, 2 k-points, 1,467 empty bands, 150 eV screening cutoff): 36 s on 16 vCPUs (AMD EPYC).", "Our DFT code, DD-RSH-CAM single point (20 atoms, 45 k-points): 88 s on 16 vCPUs (AMD EPYC).", "Our DFT code, DD-RSH-CAM's screened stand-in single point with band energies (20 atoms, 45 k-points, bands at 1 k-point): 2.0 min on 16 vCPUs (AMD EPYC).", "Our DFT code, r²SCAN single point (20 atoms, 45 k-points): 8 s on 4 vCPUs (Intel Xeon 6975P-C).", "Our DFT code, HSE06 single point with band energies (20 atoms, 45 k-points, bands at 1 k-point): 74 s on 16 vCPUs (AMD EPYC).", "Our DFT code, r²SCAN single point with band energies (20 atoms, 96 k-points, bands at 4 k-points): 18 s on 4 vCPUs (AMD EPYC).", "Our DFT code, r²SCAN DFPT Γ-point phonons, permittivity and Born charges with their ground state (20 atoms, 45 k-points, further k-points of its own for the field's response): 50 s on 16 vCPUs (AMD EPYC).", "pydefect, finite-size charge corrections, 24 runs: 2 to 5 s each on 4 vCPUs (AMD EPYC), summing to 77 s.", "Its runs, timed or not, include those on the perfect crystal, and the semilocal search for the defect's structures."]}}